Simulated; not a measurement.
{"formula": "VCr2Fe", "space_group": "F-43m", "property": "optical response and colour of a metal", "method": {"name": "r²SCAN", "program": "dft", "known_error": "In our tests on 21 metals, its reflectance near 633 nm missed the measured one by 4 percentage points in the median, but by 19 to 28 in copper, TiN and AuAl₂, and in an earlier test by 38 in VN."}, "notes": ["The spectrum is that of independent particles, without local fields or spin–orbit coupling. The free electrons' damping isn't calculated, but taken as 0.1 eV. The transitions between bands are smeared by 0.1 eV, and their lifetimes, which would smooth peaks and dips, are left out.", "A reflectance is a flat surface's at normal incidence, and the colour is that of its mirror reflection in daylight. They and ε are means over polarisations. The film is free-standing and has that mean ε, and the sunlight is AM1.5G. The sphere is far smaller than the wavelength, and a value for a range is a mean over photon energy. The dip is the lowest clear local minimum from 390 to 750 nm, and its place is only rough.", "These are the figures of the magnetic order that is given, and can change much with that order. The plasma energy and colour can be far off if the moments are false.", "The lowest plasmon is taken as the first energy at which ε₁ rises through zero with an ε₂ under 2, or under 5 if that zero is sharp. The strongest peak of energy loss can lie far higher. Over 8 eV ε₁ often grazes zero, so the plasmon can be many eV wide, and another zero could have counted. Its energy hasn't been tested against measurement.", "The remaining notes are on the crystal's structure and ground state.", "r²SCAN puts the magnetic metals Cr, Fe and Co too low in energy beside many of their compounds, so one that has been made can seem unstable, most of all where that element is among its competing phases.", "r²SCAN can give a metal moments that are too large, or that the real one lacks, and can choose the wrong order."], "values": {"unscreened_plasma_energy_of_free_electrons_eV": 3.57, "lowest_plasmon_eV": 15.95, "interband_onset_eV": null, "reflectance_percent": {"450 nm": 55, "550 nm": 56, "633 nm": 54, "650 nm": 55}, "permittivity_at_633_nm": {"ε1": 5.2, "ε2": 25}, "dip_in_reflectance": {"wavelength_nm": 400, "reflectance_percent": 50}, "interband_ε2": {"0.5 eV": 22, "0.75 eV": 29, "1 eV": 39, "1.25 eV": 41, "1.5 eV": 34, "2 eV": 24, "3 eV": 18, "5 eV": 11}, "colour_CIELAB": {"L*": 79, "a*": -2, "b*": 1, "C*": 2}, "sunlight_absorbed_by_an_opaque_piece_percent": 42, "daylight_through_a_10_nm_film_percent": 16, "absorption_of_a_small_sphere_in_water_um2_per_um3": {"400 to 700 nm": 11, "700 to 1350 nm": 3.4}, "mean_interband_ε2_from_800_to_2500_nm": 34}, "structure": {"cell": {"a": 5.921}, "sites": [["V", "4a", 0, 0, 0], ["Cr", "4b", 0.5, 0.5, 0.5], ["Cr", "4c", 0.25, 0.25, 0.25], ["Fe", "4d", 0.75, 0.75, 0.75]], "relaxed_in": "r²SCAN", "starting_structure": "a calculated one from the Open Quantum Materials Database"}, "ground_state": {"method": "r²SCAN", "program": "dft", "energy_above_hull_meV_per_atom": 118, "magnetic_order": "ferrimagnetic"}, "notes_on_the_results": {"notes": ["The mean ε₁ first rises through zero at 0.53 eV, but with an ε₂ of 30 that is too damped to count as a plasmon. The lowest zero that is sharp, or has little loss, is the plasmon at 15.95 eV.", "Up to 8 eV, the mean ε₂ of the transitions between bands has a local peak of 40 at 1.2 eV. It is already over 1 at 0.3 eV, the lowest energy that is looked at, so no onset is given. A clear window, in which it stays under 1 just above the plasmon, is looked for only where the plasmon lies under 5 eV.", "The absorption of a small sphere of it in water has no strong, clear peak between 0.5 and 5 eV, but rises to 42 μm² per μm³ by 5 eV. The sphere's plasmon needs ε₁ near −3.5 and a small ε₂."]}, "run_times": {"this_property": ["r²SCAN single point with independent-particle optics (4 atoms, 16×16×16 k-mesh, 68 bands, k·p interpolation between the k-points, spin-polarised): 2.4 min on 4 vCPUs (Intel Xeon)."]}}